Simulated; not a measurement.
{"formula": "Na2VBr2Cl2", "space_group": "Cmmm", "property": "magnetic ordering temperature, exchange couplings and magnons", "method": {"name": "r²SCAN+U+rVV10 (U = 1 eV on V) fit to collinear orders' energies, with a classical Monte Carlo", "program": "The DFT code and UppASD 6.0.2", "known_error": "On oxides and fluorides with a U it was mostly too low, and came within a quarter of the measured ordering temperature for 7 of 9 in our first test but only 1 of 11 in a second, where it gave 0.1 to 2 times the measured one, and it was far too high for a ferromagnetic iodide."}, "notes": ["The couplings are from the energies of collinear orders, with the relaxed crystal held. 14 runs were made, in cells of up to 28 atoms. The k-meshes have 18 to 36 points.", "The Curie–Weiss temperature is much rougher than an ordering temperature, and can have the wrong sign where couplings compete.", "A coupling's neighbours are the number of such pairs that an atom of its first site has, on average.", "With the same couplings, quantum spins S would have mean-field and Curie–Weiss temperatures (S + 1)/S times as large as these classical ones.", "With a U the couplings and magnons may still be too strong. Classical spins order too low, which can hide that in the temperature.", "The remaining notes are on the crystal's structure and ground state.", "In our tests on five chlorides and bromides, the gap in r²SCAN with a U was up to 1.5 eV too narrow.", "r²SCAN+U+rVV10 can choose the wrong magnetic order, or give one to a crystal that really has none."], "caution": "Some of these results are doubtful; see the notes after them.", "structure": {"cell": {"a": 7.769, "b": 11.59, "c": 3.83}, "sites": [["Na", "4e", 0.25, 0.25, 0], ["V", "2c", 0.5, 0, 0.5], ["Br", "4g", 0.2599, 0, 0], ["Cl", "4j", 0, 0.2824, 0.5]], "relaxed_in": "r²SCAN+U+rVV10 (U = 1 eV on V)", "starting_structure": "a calculated one, made by putting other elements into a structure from the Materials Project or the Crystallography Open Database and relaxing it with the learned potential PET-OMat"}, "values": {"neel_temperature_K": null, "mean_field_temperature_K": 24, "curie_weiss_temperature_K": -28, "model_keeps_the_order": true, "magnon_bandwidth_meV": 3.9, "fastest_magnon_speed_km_per_s": 2.2, "mean_spins_with_what_they_induce_μB": {"V": 3.0}, "chief_couplings": [{"pair": "V–V", "distance_Å": 3.83, "neighbours": 2, "spins": "opposed", "J_meV": -3.38}, {"pair": "V–V", "distance_Å": 7.66, "neighbours": 2, "spins": "parallel", "J_meV": -0.23}]}, "ground_state": {"method": "r²SCAN+U+rVV10", "program": "dft", "energy_above_hull_meV_per_atom": 13, "magnetic_order": "antiferromagnetic"}, "notes_on_the_results": {"notes": ["They are fitted to E = −Σ J e·e over pairs of unit vectors, so a positive J favours parallel spins. There are 4 couplings, out to 7.8 Å, which take in those of longer bonds. Of the couplings, 2 are too small to tell from none, and taken as none. The fit misses the energies by 0.13 meV per spin, where those energies span 7.0 meV per spin. So large a misfit could hide weak couplings that matter, so the results are rough.", "All of one atom's couplings add up to: V +6.30 meV. In such a sum each counts as positive where it favours this order. In the model, parallel spins lie 6.8 meV per spin above this order, with the structure held.", "In the model this order is stable against every small turn, so no spiral, canting or other order lies lower.", "In a classical Monte Carlo (UppASD) it orders at 0.72 K, against 24 K in mean field. Its couplings of over a twentieth of the strongest join the spins only into chains. The Monte Carlo's figure then rests on what little holds the order together, and on the shape of the sample that was simulated, so it isn't given as a value. Whether and where the real crystal orders would also depend on quantum fluctuations and on the anisotropy, which is left out.", "The magnons are from linear spin-wave theory without anisotropy. The long waves' speed in the slowest direction couldn't be settled.", "The remaining notes are on the crystal's structure and ground state.", "The crystal's relaxation began in space group C2/m with 7 atoms in the primitive cell, and ended within 0.03 Å of the higher symmetry of space group Cmmm."]}, "run_times": {"this_property": ["r²SCAN+U+rVV10 single point, 10 runs (14 atoms, spin-polarised): from 10 s (3×3×3 k-mesh) to 21 s (30 k-points) on 4 vCPUs (Intel Xeon), summing to 2.9 min.", "r²SCAN+U+rVV10 single point, 4 runs (28 atoms, spin-polarised): from 10 s (18 k-points) to 15 s (3×3×3 k-mesh) on 16 vCPUs (Intel Xeon), summing to 51 s.", "UppASD, classical Heisenberg Monte Carlo temperature scan with the model's ground state and spin waves (2 spins and 4 couplings per cell, supercells of some thousands of spins): 24 s on 16 vCPUs (AMD EPYC).", "Together these used 32 vCPU-minutes."]}}